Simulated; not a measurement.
{"formula": "LaFeO3", "space_group": "Pnma", "property": "lattice thermal conductivity", "of": {"temperature_K": 300}, "method": {"name": "the phonons' Boltzmann equation with three-phonon, four-phonon and isotope scattering but none by spins, and wave-like tunnelling between branches, on forces from r²SCAN+U", "program": "The DFT code, phono3py 4.13 and FourPhonon 1.3, with our own scripts for the force constants", "known_error": "In our test of r²SCAN near 300 K on 44 crystals that are bonded in three dimensions, it lay typically 13% above single crystals' measured values and 50% above polycrystals', and one in ten was off by a factor of 2. None of those was a metal or a magnet, or held hydrogen."}, "notes": ["The conductivity is a mean over directions, for the perfect lattice as it is at 0 K, whether or not that survives to this temperature.", "The force constants were fitted to the forces in 70 randomly displaced supercells, with Born charges found by perturbation theory with PBEsol+U, on the crystal as relaxed in that, with a U of 3.5 eV on Fe.", "The forces are those of the antiferromagnetic state that was calculated, at 0 K. Heat that the spins carry is left out, and so is their scattering of phonons. That scattering would lower the lattice's part, above all where the spins are disordered. In our test at 300 K, MnF₂, MnO and MnTe, and NiO and Fe₂O₃ with a U, came out at 0.7 to 1.4 times their measured conductivities, but Cr₂O₃ at 3.4 times.", "The strongest bonds set the cubic forces' share, which says little of a loosely held atom.", "The carriers' medians are weighted by the heat that each mode carries, and that of the free path needn't be the product of the other two. These medians follow whichever modes still carry the heat, so more scattering can raise them.", "Branches are counted from the lowest at each wavevector.", "The phonons' mesh has 405 wavevectors, and a listed mode's share of the heat is that of all its equivalent wavevectors together. The modes nearest Γ also stand for the longer waves that the mesh misses, so their shares, and those of the lowest frequencies, depend on the mesh.", "Tunnelling between branches is in the conductivity, and is left out of the shares of the heat and of the medians.", "The grains' walls are taken to scatter every phonon. The values by axis within one grain have the bulk crystal's tunnelling.", "An element's sites are numbered in the order in which the structure lists them.", "The heat capacity and the diffusivity too are the vibrations' alone.", "Wavevectors q are in the reciprocal axes of the conventional cell.", "The remaining notes are on the crystal's structure and ground state.", "In our tests on oxides, the gap in r²SCAN with a U missed measured ones by 0.5 eV on average, and was about as often too wide as too narrow.", "r²SCAN+U can choose the wrong magnetic order, or give one to a crystal that really has none."], "structure": {"cell": {"a": 5.588, "b": 7.869, "c": 5.557}, "sites": [["La", "4c", 0.0328, 0.25, 0.4928], ["Fe", "4a", 0, 0, 0], ["O", "4c", 0.4838, 0.25, 0.5769], ["O", "8d", 0.2154, 0.541, 0.716]], "relaxed_in": "r²SCAN+U (U = 2.5 eV on Fe)", "starting_structure": "a measured one from the Crystallography Open Database"}, "values": {"conductivity_W_per_m_K": 4.9, "conductivity_by_axis_W_per_m_K": {"a": 4.4, "b": 4.9, "c": 5.5}, "isotopically_pure_conductivity_W_per_m_K": 5.0, "conductivity_in_100_nm_grains_W_per_m_K": 3.2, "conductivity_by_axis_within_one_100_nm_grain_W_per_m_K": {"a": 3.0, "b": 3.2, "c": 3.4}, "frequency_below_which_heat_is_carried_in_100_nm_grains_cm-1": {"50%": 70, "90%": 327}, "percent_of_heat_by_the_lowest_three_branches_in_100_nm_grains": 59, "lattice_thermal_diffusivity_mm2_per_s": 1.8, "isochoric_heat_capacity_MJ_per_m3_K": 2.78, "heat_carriers": {"median_free_path_nm": 62, "median_speed_km_per_s": 3.0, "median_lifetime_ps": 16, "percent_of_heat_capacity_that_carries_half_the_heat": 0.35}, "frequency_below_which_heat_is_carried_cm-1": {"50%": 55, "90%": 249}, "percent_of_heat_by_frequency_cm-1": {"0 to 50": 42, "50 to 100": 35, "100 to 150": 5, "150 to 200": 3, "200 to 250": 6, "250 to 300": 3, "300 to 350": 2, "over 350": 5}, "percent_of_heat_by_branch": {"1": 20, "2": 29, "3": 25, "4": 1, "5": 1, "6": 1, "7 to 60": 22}, "modes_that_carry_the_most_heat": [{"branch": 3, "at": "q = (0, 0, 1/9)", "equivalent_wavevectors": 2, "frequency_cm-1": 45, "speed_km_per_s": 6.4, "lifetime_ps": 57, "percent_of_heat": 7.2}, {"branch": 3, "at": "q = (0, 1/5, 1/9)", "equivalent_wavevectors": 4, "frequency_cm-1": 70, "speed_km_per_s": 5.9, "lifetime_ps": 16, "percent_of_heat": 3.6}, {"branch": 3, "at": "q = (1/9, 0, 1/9)", "equivalent_wavevectors": 4, "frequency_cm-1": 59, "speed_km_per_s": 5.9, "lifetime_ps": 19, "percent_of_heat": 3.5}, {"branch": 3, "at": "q = (0, 1/5, 0)", "equivalent_wavevectors": 2, "frequency_cm-1": 53, "speed_km_per_s": 5.9, "lifetime_ps": 23, "percent_of_heat": 3.4}, {"branch": 2, "at": "q = (1/9, 0, 0)", "equivalent_wavevectors": 2, "frequency_cm-1": 25, "speed_km_per_s": 3.7, "lifetime_ps": 78, "percent_of_heat": 3.3}, {"branch": 2, "at": "q = (1/9, 0, 1/9)", "equivalent_wavevectors": 4, "frequency_cm-1": 35, "speed_km_per_s": 3.5, "lifetime_ps": 47, "percent_of_heat": 3.1}, {"branch": 2, "at": "q = (0, 0, 1/9)", "equivalent_wavevectors": 2, "frequency_cm-1": 25, "speed_km_per_s": 3.7, "lifetime_ps": 74, "percent_of_heat": 3.1}, {"branch": 2, "at": "q = (0, 1/5, 0)", "equivalent_wavevectors": 2, "frequency_cm-1": 32, "speed_km_per_s": 3.6, "lifetime_ps": 46, "percent_of_heat": 2.5}], "heat_capacity_weighted_anharmonic_linewidth_percent_of_frequency": 2.9, "cubic_forces_at_classical_thermal_displacements_percent_of_harmonic": 14, "four_phonon_percent_of_heat_carrying_phonons_scattering": 6, "tunnelling_percent_of_conductivity": 11}, "ground_state": {"method": "r²SCAN+U", "program": "dft", "energy_above_hull_meV_per_atom": 0, "magnetic_order": "antiferromagnetic"}, "notes_on_the_results": {"notes": ["The conductivity would be 6% higher without four-phonon scattering, and unchanged in the relaxation-time approximation.", "Our own correction for the longest sound waves, which phono3py's mesh samples poorly, gives 17% of the conductivity.", "Tunnelling isn't calculated again for the mean values without four-phonon scattering, with one isotope of each element and in grains, but is held at 0.52 W/(m K).", "By the fitted force constants, the lowest optical mode at Γ is 84 cm⁻¹, moving the atoms mostly along b, with 93% of its kinetic energy on La; and the lowest mode of the waves that double the cell, at q = (0, 1/2, 0), is 66 cm⁻¹, moving the atoms mostly along a, with 76% of its kinetic energy on La, 12% on Fe and 12% on O (11% on O2).", "A separate calculation of its harmonic spectrum, by frozen waves, found no imaginary mode at its own wavevectors."]}, "run_times": {"this_property": ["Drawing of randomly displaced supercells: 3 s on 4 vCPUs (AMD EPYC).", "r²SCAN+U single point, 74 runs (spin-polarised): from 18 s (60 atoms, 6 k-points) to 91 s (100 atoms, 2×2×2 k-mesh) on 16 vCPUs (AMD EPYC), summing to 48 min.", "PBEsol+U single point (20 atoms, 36 k-points, spin-polarised): 14 s on 4 vCPUs (AMD EPYC).", "PBEsol+U single point (20 atoms, 150 k-points, spin-polarised): 13 s on 16 vCPUs (AMD EPYC).", "PBEsol+U relaxation (20 atoms, 36 k-points, spin-polarised, 6 steps): 11 s on 16 vCPUs (AMD EPYC).", "PBEsol+U single point with band energies, 3 runs (20 atoms, 150 k-points, spin-polarised): from 12 s (bands at 10 k-points) to 22 s (bands at 94 k-points) on 16 vCPUs (AMD EPYC), summing to 49 s.", "PBEsol+U DFPT permittivity and Born charges with their ground state (20 atoms, 72 k-points, 288-point k-mesh for the field's response in a reduced basis, spin-polarised): 5.9 min on 16 vCPUs (AMD EPYC).", "phono3py and FourPhonon, phonon Boltzmann transport with three-phonon scattering and randomly sampled four-phonon processes, after a fit of force constants to given forces (20 atoms, 405 three-phonon q-points): 5.8 min on 16 vCPUs (AMD EPYC).", "Together these used 16 vCPU-hours."]}}